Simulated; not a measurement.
{"formula": "InGa2Sn4", "space_group": "Cmmm", "property": "Mössbauer parameters", "of": {"nucleus": "119Sn"}, "method": {"name": "r²SCAN", "program": "dft", "known_error": "In our tests its isomer shifts missed 27 measured ones by 0.12 mm/s on average, and its splittings were typically a quarter off, and too large for tin(II)."}, "notes": ["The parameters are for atoms at rest. Velocities are for the γ ray of 23.87 keV. The splitting has the sign of eQVzz, for the excited level's tabulated quadrupole moment Q of −132 mb (Stone, IAEA, INDC(NDS)-0833, 2021). A site's number counts its element's sites in the structure's order.", "The isomer shift is against CaSnO₃ or SnO₂, from the density at the nucleus by a straight line that is fitted to the measured shifts of 27 sites. How well it ranks similar crystals hasn't been tested.", "Spin–orbit coupling is left out, which can move the gradients at and beside In and Sn. In our tests it moved some heavy elements' by next to nothing, and Bi's in Bi₂Se₃ by over half.", "The remaining notes are on the crystal's structure and ground state.", "r²SCAN puts grey tin, the reference for Sn, about 0.1 eV per atom too far below white tin, the metal (against the real difference in Mehl et al., arXiv:2010.07168). So a metal's formation energy can be about 0.1 eV too high for each Sn atom, as our fit to measured intermetallics also finds, with a wide scatter. That changes its energy above the hull only where elemental Sn is a competing phase."], "structure": {"cell": {"a": 5.59, "b": 11.69, "c": 5.438}, "sites": [["In", "2a", 0, 0, 0], ["Ga", "4j", 0, 0.391, 0.5], ["Sn", "4i", 0, 0.3086, 0], ["Sn", "4j", 0, 0.1401, 0.5]], "relaxed_in": "r²SCAN", "starting_structure": "a calculated one from the Alexandria database"}, "values": {"sites": {"Sn1": {"isomer_shift_mm_per_s": 2.59, "quadrupole_splitting_mm_per_s": 0.23, "Vzz_1e21_V_per_m2": -2.61, "asymmetry": 0.73, "Vzz_axis": "along c"}, "Sn2": {"isomer_shift_mm_per_s": 2.63, "quadrupole_splitting_mm_per_s": 0.92, "Vzz_1e21_V_per_m2": -10.9, "asymmetry": 0.33, "Vzz_axis": "along a (towards a neighbouring Ga)"}}, "mean_isomer_shift_mm_per_s": 2.61}, "ground_state": {"method": "r²SCAN", "program": "dft", "energy_above_hull_meV_per_atom": 165, "magnetic_order": "none"}, "notes_on_the_results": {"notes": ["At Sn1, a coarser mesh of k-points changes the quadrupole splitting by 0.02 mm/s.", "By Löwdin's projections, Sn1's valence shell holds 1.53 s and 2.35 p electrons, of which the p orbital along the axis of Vzz holds 0.78 electrons, and the two across it 0.79 each on average; Sn2's valence shell holds 1.48 s and 2.28 p electrons, of which the p orbital along the axis of Vzz holds 0.81 electrons, and the two across it 0.74 each on average. These counts move charge from anions to cations, so they compare only between sites with like neighbours, and to about 0.03 electron. In our tests an imbalance of under 0.2 electron followed the gradient poorly. In a few test crystals an s electron was worth about +3.6 mm/s of shift, and a p electron −0.4."]}, "run_times": {"this_property": ["r²SCAN single point with electric field gradients, 2 runs (7 atoms): 10 s (1,024 k-points) and 12 s (2,200 k-points) on 16 vCPUs (AMD EPYC).", "r²SCAN single point (7 atoms, 504 k-points): 15 s on 4 vCPUs (AMD EPYC).", "Together these used 6.9 vCPU-minutes."]}}